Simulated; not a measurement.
{"formula": "Mn3Pa2O8", "space_group": "C2/m", "property": "Bader charges", "method": {"name": "r²SCAN+U (U = 1.7 eV on Mn), with Bader's analysis of the density", "program": "our DFT code", "known_error": "In our tests on over 100 crystals, our DFT code's and VASP's mean charges of an element differed by 0.01 e in the median, and by about 0.3 e at most, in perchlorates, where our DFT code's match a calculation with all the electrons."}, "notes": ["A Bader charge is not an oxidation state: in a salt it's usually smaller, and in an alloy it also counts how the atoms share the space.", "Our own script averages the atoms' charges, and gives any maximum of the density on a bond between two like atoms of a non-metal or metalloid to those atoms.", "The values leave out spin–orbit coupling.", "The remaining notes are on the crystal's structure and ground state.", "Few compounds of Pa have been made, so a missing competing phase is likelier than usual.", "In our tests on oxides of divalent Mn or Ni, the gap in r²SCAN with a U was mostly too narrow, by up to 1.8 eV.", "r²SCAN+U can choose the wrong magnetic order, or give one to a crystal that really has none."], "values": {"mean_charges_e": {"Mn": 1.55, "Pa": 2.94, "O": -1.32}, "mean_basin_volumes_Å3": {"Mn": 9.5, "Pa": 17.1, "O": 13.8}}, "structure": {"cell": {"a": 11.384, "b": 6.247, "c": 5.221, "beta": 111.12}, "sites": [["Mn", "2a", 0, 0, 0], ["Mn", "4h", 0, 0.2667, 0.5], ["Pa", "4i", 0.2705, 0, 0.8209], ["O", "4i", 0.1157, 0, 0.4397], ["O", "4i", 0.3858, 0, 0.5927], ["O", "8j", 0.1284, 0.2287, 0.9213]], "relaxed_in": "r²SCAN+U (U = 1.7 eV on Mn)", "starting_structure": "a calculated one from the Alexandria database"}, "ground_state": {"method": "r²SCAN+U", "program": "our DFT code", "energy_above_hull_meV_per_atom": 92, "magnetic_order": "antiferromagnetic"}, "run_times": {"this_property": ["Our DFT code, r²SCAN+U single point with Bader charges (26 atoms, 126 k-points, spin-polarised): 2.2 min on 16 vCPUs (Intel Xeon)."]}}